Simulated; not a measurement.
{"formula": "NbSe2", "space_group": "P6_3/mmc", "property": "electron–phonon coupling and superconductivity", "method": {"name": "An attempt at harmonic phonons and their coupling to the electrons by linear response in r²SCAN, without spin–orbit coupling", "program": "dft", "known_error": "In our tests, several metals that have been made had an imaginary phonon in PBEsol, and of the 48 that didn't, three had one in r²SCAN."}, "notes": ["The run wasn't on the structure given, but on the one to which it relaxes again in r²SCAN without dispersion forces or moments.", "The remaining notes are on the crystal's structure and ground state.", "r²SCAN+rVV10 can give a metal moments that are too large, or that the real one lacks, and can choose the wrong order."], "caution": "The crystal's structure or ground state is in some doubt; see the notes after the results.", "structure": {"cell": {"a": 3.472, "c": 12.994}, "sites": [["Nb", "2c", "1/3", "2/3", 0.25], ["Se", "4f", "1/3", "2/3", 0.6216]], "relaxed_in": "r²SCAN+rVV10", "starting_structure": "a calculated one from the Materials Project"}, "values": {"electron_phonon_coupling_lambda": null, "superconducting_temperature_K": null}, "ground_state": {"method": "r²SCAN+rVV10", "program": "dft", "energy_above_hull_meV_per_atom": 0, "magnetic_order": "ferromagnetic", "kind_of_order_is_decided_in_this_method": false}, "notes_on_the_results": {"notes": ["No value is given. The ground state has moments, which a run in PBEsol didn't keep, and this calculation is of the crystal without them.", "In r²SCAN it has an imaginary harmonic phonon, of 9.0i meV at q = (0.5, 0, 0) in the reciprocal axes of the cell that is given. The crystal may distort, or be held by its atoms' own motion, or the functional may be wrong. In that phonon, Nb has 68% of the atoms' mean square displacement and Se 32%. That displacement is 72% in the plane of a and b and 28% along c. Of the mean square motion between Nb and its nearest neighbours (Se), 4% is along the bonds and the rest across them. The run stops at the first phonon past about 2.5i meV, so any that it hadn't reached may be more strongly imaginary.", "The remaining notes are on the crystal's structure and ground state.", "The magnetic order is undecided, since the lowest states are too close to rank with confidence."]}, "run_times": {"this_property": ["r²SCAN single point (6 atoms, 98 k-points): 4 s on 4 vCPUs (AMD EPYC).", "r²SCAN relaxation (6 atoms, 363 k-points, 6 steps): 8 s on 4 vCPUs (AMD EPYC).", "r²SCAN relaxation (6 atoms, 784 k-points, 4 steps): 8 s on 16 vCPUs (AMD EPYC).", "r²SCAN DFPT electron–phonon coupling with its ground state, Boltzmann resistivity and Eliashberg equations, stopped early after an imaginary phonon (6 atoms, 128 k-points, 16-point q-mesh): 4.3 min on 16 vCPUs (AMD EPYC).", "Together these used 72 vCPU-minutes."]}}